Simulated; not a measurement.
{"formula": "TiNb4C4", "space_group": "I4/m", "property": "magnetic ground state among collinear orders", "method": {"name": "r²SCAN", "program": "dft", "known_error": "On metals with no moment on V to Ni or in an f shell in our tests, it told rightly whether a magnet has a net moment or is an antiferromagnet in 4 of 7, gave moments to 7 of 18 that have no magnetic order, and made weak magnets' moments several times too large. Its competing phases and elements may have used one too. Put on one zero, their energies agreed within 0.13 meV per atom in nine of ten, but about one magnetic run in fifty ended in another state."}, "notes": ["The moments are spins alone, and a site's is that within a sphere whose radius is about 0.4 of its atom's shortest bond."], "caution": "Some of these results are doubtful; see the notes after them.", "structure": {"cell": {"a": 7.023, "c": 4.48}, "sites": [["Ti", "2a", 0, 0, 0], ["Nb", "8h", 0.1857, 0.3857, 0], ["C", "8h", 0.0967, 0.705, 0]], "relaxed_in": "r²SCAN", "starting_structure": "a calculated one from the Alexandria database"}, "values": {"magnetic_order": "antiferromagnetic", "kind_of_order_is_decided_in_this_method": false, "net_moment_μB_per_formula_unit": 0.0, "site_moments_μB": {"Ti": [0.15, -0.15]}, "list_of_orders": [{"order": "parallel spins", "energy_meV_per_magnetic_atom": 0}, {"order": "the ground state's order (spins opposed in half of the Ti–Ti pairs at 5.45 Å)", "energy_meV_per_magnetic_atom": 0.8}, {"order": "spins opposed in all of the Ti–Ti pairs at 5.45 Å", "energy_meV_per_magnetic_atom": 3.0}, {"order": "no moments", "energy_meV_per_magnetic_atom": 8.1}]}, "ground_state": {"method": "r²SCAN", "program": "dft", "energy_above_hull_meV_per_atom": 16}, "notes_on_the_results": {"notes": ["By their coarse meshes of k-points, the list's energies can be several meV off.", "The magnetic order is undecided, since the lowest states are too close to rank with confidence. One of them has a net moment of 0.3 μB per formula unit, and the values are for another. Spins are parallel out to 4.48 Å, and opposed in half of the Ti–Ti pairs at 5.45 Å and in all at 7.02 Å. The spins form alternating (110) layers, 5.0 Å apart. DFT often gives a metal weak moments that the real one lacks, so this one's may not be real.", "This is the lowest state found from five collinear starts. The list's distances and energies, per Ti, are from rougher runs with fewer k-points, on the structure relaxed from parallel spins. With the two compared states relaxed and with the full k-points, this state lies 1.7 meV per Ti below parallel spins."]}}